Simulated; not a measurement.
{"film": "amorphous In–Ga oxide (In:Ga = 1:2)", "defect": "one H in an oxygen vacancy", "series": "Single H atoms in oxygen vacancies in amorphous In–Ga oxide (In:Ga = 1:2), from site to site", "method": "Plane-wave PAW DFT in our DFT code, at the one k-point (¼, ¼, ¼) and at the film's own fixed lattice. r²SCAN found the structures, with the middle of a smooth cutoff at 330 eV in the searches and then at 540 eV. HSE06, DD-PBE0 and HISS are single points at those structures, at 510 eV. DD-PBE0 has 1/ε∞ = 0.284 of exact exchange, by the film's calculated ε∞, and HISS is a double range-separated hybrid. An even number of electrons was relaxed without spin, and then tested for a lower magnetic state in r²SCAN, but in the hybrids only at saddles with a narrow gap. \"HSE06, relaxed\" is no single point, but has each structure converged again in HSE06. At each charge DFT relaxed starting structures about the site, and for a full shell that stayed there a learned potential proposed more. The lowest form at the site was taken, which needn't be the lowest in the cell. Where hops were searched, it then settled, step by step, into any lower minimum that it reaches with its electrons kept, either over less than 0.2 eV or, if that minimum is no hop away, by a way no higher than its lowest hop. Values are for the settled form unless they say otherwise. Only forms with the H on metal were searched, and a hydroxyl beside trapped electrons may lie lower. Further electrons count as the defect's if a metal within 4.2 Å of the H has a good share of them, so their trap may be a new bond beside it. Some starts at −1 moved metals or an O by 1 to 3 Å to make room for one, and how fast such a form arises is unknown. The learned potential followed up only the first round of those starts, and only where that gave a new or lower form. A formation energy has the Fermi level at the conduction edge, counts O from ½O₂ and H from ½H₂ at rest, and has Kumagai and Oba's correction for a charge's images. A level (q/q′) is the Fermi level at which those charges tie. Levels are counted from the same method's conduction edge in the perfect cell, with its atoms at rest, so a negative one is in the gap and a positive one in the band. That edge is at Γ, from a 2×2×2 mesh. Electrons that spread over more than a quarter of the atoms are the band's, and give no value. Atoms' shares and charges, lengths and harmonic wavenumbers are r²SCAN's. A free energy adds the ideal gas and three modes for each atom that comes or goes, and no other change in the film's vibrations or edges. To see whether the glass itself had relaxed, each full shell's form was undone, with any missing O put back in the best of up to 25 holes. A form one hop away wasn't, and may include such a gain. It's the end of one of the lowest few hops, and others may end lower. In, Ga and Zn count as bonded to O within 2.65, 2.35 and 2.5 Å, and to H within 2.45, 2.2 and 2.25. A bond to O is broken or made if it passes that by 0.15 Å on both sides. Coordinates are in Å from the O, the vacant site, the H or the middle of two H.", "film's_making": "The film is modelled by 8 cubic, periodic and stoichiometric cells of 180 atoms, with no surface and no hydrogen of their own. A learned potential cooled each from a melt, at 10 K/ps from 1,900 to 700 K, at no pressure. r²SCAN relaxed the cells to zero pressure, though a cube keeps a shear stress of about 1 GPa, and aged them: it put a vacancy (neutral, and +2) or a proton at each O, or a hydride beside each metal atom, relaxed, undid that and relaxed again, and kept any form that was over 0.04 eV lower with no O–O or metal–metal bond. A wider search can still find lower ones. A sputtered or ALD film isn't made so, and its structure may differ.", "known_errors": "At 34 sites r²SCAN's search was repeated with twice the effort and another seed. Of their 60 forms, 49 kept their energy within 0.05 eV. Seven came out lower, by up to 0.4 eV (about 30% of r²SCAN's gap), and four higher, by up to 0.75. Forms in five compositions were relaxed again in cells eight times as large, in r²SCAN at the lower cutoff and with no new search. Some bare vacancies then gave their electrons to the band, and fell by 0.4 to 1.5 eV (30% of r²SCAN's gap or more), so the small cell can hold forms that a film wouldn't. They were all three neutral ones whose filled level lay within 0.3 eV of the conduction edge, three of 13 from there to 0.7, and seven of nine at +1 within 0.6, but none of 13 deeper forms. With electrons kept at the defect, 39 levels moved by 0.05 eV (root mean square; 4% of that gap), and 81 formation energies by 0.06, but 20 others, in which more than five atoms move over 0.5 Å, by 0.18 (15%). At the same structures, 16 r²SCAN levels differed in VASP by 0.04 eV, and 40 formation energies by 0.07 (root mean squares; 3 and 5% of the gap). From each method's conduction edge, 29 levels lay on average 0.57 eV higher in r²SCAN than in the RPA with G₀W₀'s edge, and 0.40 higher in HSE06 (19 and 14% of G₀W₀'s gap). DD-PBE0's and HISS's differed from the RPA's by 2 and 5% of it (root mean squares), though their gaps are 17% wider. Those tests were made before starts that rearrange the film were added at −1. With about twice the starts, that form's energy then stayed within 0.05 eV at 11 of 16 sites, fell at two, by up to 0.7 eV (about half of r²SCAN's gap), and rose at three, by up to 0.5. In cells eight times as large, 20 forms with two electrons trapped beside one H were relaxed again too. Five of the nine whose filled level lay over r²SCAN's conduction edge or within 0.3 eV of it gave them to the band, but none of 11 deeper ones. With their electrons kept, their levels moved by 0.05 eV (root mean square; 3% of r²SCAN's gap). ", "lab_check": "We found no measured thermodynamic level or formation energy of this defect in an amorphous film, so those and their trends with composition are unchecked. In crystalline ZnO, r²SCAN makes H on an O site a shallow donor, as is observed. Five of hydrogen's harmonic wavenumbers in crystalline ZnO and In₂O₃ were 5.3% from measured ones in r²SCAN (root mean square, with the stretches' anharmonicity taken out), which just misses our bar of 5%. This defect's two were 8% low and 5% high. HSE06's gap of amorphous InGaZnO₄ is 21% under measured ones, and DD-PBE0's and HISS's are 8 to 9% over.", "cell": {"atoms": "In24 Ga48 O108", "side_Å": 12.97, "film's_density_g/cm³": 5.82}, "site": "cell 3, site 121 (InGa2), an O that was chosen at random, apart from its cell's others", "that_O_in_the_perfect_film": {"its_metals_(and_how_many_O_each_has)": "Ga at 1.82 Å (4 O), Ga at 1.87 Å (5 O), In at 2.08 Å (5 O)", "Bader_charge_e": -1.31, "electron's_potential_energy_over_the_mean_at_O_eV": 0.11, "atoms_within_3.5_Å_xyz": "O 0.00 0.00 0.00; Ga -0.39 0.54 1.69; Ga -1.02 0.88 -1.30; In 1.95 -0.55 -0.48; O -1.79 1.95 0.19; O 0.66 0.89 -2.42; O 1.46 -2.02 0.92; O -1.66 -0.68 -2.07; O -2.10 -0.19 1.99; O 0.31 2.25 1.87; O 2.72 1.17 0.48; O 0.64 -0.21 3.09; Ga 0.28 -3.21 0.14; Ga -2.85 -1.47 0.57; O -1.45 -2.80 0.91; O 2.18 -1.40 -2.35"}, "cell's_gap_eV": {"r²SCAN": 1.88, "HSE06": 2.96, "DD-PBE0": 3.99, "HISS": 3.95, "HSE06, relaxed": 3.03}, "calculated_static_permittivity_in_the_correction": 12.8, "charges": [{"charge": "+1", "starting_structures": "28", "hydrogen_is": "H on metal", "hydrogen": [{"nearest_O_Å": 2.467, "its_metals": "Ga at 1.60 Å (3 O), In at 2.05 Å (5 O), Ga at 2.12 Å (4 O)", "Bader_charge_e": -0.48}], "from_the_chosen_site_Å": 0.36, "film's_change": {"furthest_move": "O by 0.96 Å", "move_over_0.5_Å": "1 O", "bonds_broken": "1 Ga–O", "bonds_made": "1 Ga–O"}, "atoms_within_3.5_Å_xyz": "H 0.00 0.00 0.00; Ga -0.55 0.40 1.45; In 1.78 -0.67 -0.76; Ga -1.29 0.60 -1.57; O -1.56 -1.19 -1.49; O 1.16 -2.09 0.61; O 0.47 0.66 -2.41; O -1.93 1.68 -0.18; O 0.09 2.13 1.59; O 2.50 1.03 0.21; O -2.25 -0.36 1.62; O 0.44 -0.36 2.86; Ga -2.82 -1.62 0.06; Ga 0.06 -3.42 -0.11", "H's_wavenumbers_cm⁻¹": [1782, 1021, 720], "formation_energy_eV": {"r²SCAN": 3.45, "HSE06": 3.51, "DD-PBE0": 3.98, "HISS": 4.17, "HSE06, relaxed": 3.54}, "of_which_the_images'_correction_in_r²SCAN_eV": 0.11, "to_add_for_a_free_energy_eV": {"for its H, against 0.05 bar of H₂": {"250 °C": 0.46}, "note": "Those two gases can't be in equilibrium together. In H₂, water sets a far lower potential for O, which wasn't calculated."}}, {"charge": "0", "starting_structures": "11, of which 4 gave electrons to the conduction band", "hydrogen_is": "H on metal", "hydrogen": [{"nearest_O_Å": 2.341, "its_metals": "Ga at 1.54 Å (3 O), Ga at 1.94 Å (5 O)", "Bader_charge_e": -0.4}], "trapped_electrons": {"of_the_highest_filled_level": "Ga with 4 O has 19% (and gains 0.27 e), In with 5 O has 17% (and gains 0.32 e)", "closest_of_those_metals": "Ga–In at 2.90 Å, against 3.36 in the perfect film"}, "from_the_chosen_site_Å": 0.58, "film's_change": {"furthest_move": "O by 1.52 Å", "move_over_0.5_Å": "9 O, 2 In and 3 Ga", "bonds_broken": "3 In–O and 5 Ga–O", "bonds_made": "4 In–O and 7 Ga–O"}, "trapped_electrons'_Kohn–Sham_level_eV": {"r²SCAN": -0.13, "HSE06": -0.64, "DD-PBE0": -1.53, "HISS": -1.18, "HSE06, relaxed": -0.71}, "formation_energy_eV": {"r²SCAN": 4.57, "HSE06": 4.64, "DD-PBE0": 4.76, "HISS": 5.24, "HSE06, relaxed": 4.63}}, {"charge": "−1", "starting_structures": "61, of which 26 gave electrons to the conduction band, 2 trapped their charge elsewhere in the film and 4 went to another place or bonding", "hydrogen_is": "H on metal", "hydrogen": [{"nearest_O_Å": 2.466, "its_metals": "Ga at 1.68 Å (4 O), Ga at 1.72 Å (4 O)", "Bader_charge_e": -0.47}], "trapped_electrons": {"of_the_highest_filled_level": "Ga with 3 O has 25% (and gains 0.70 e), In with 4 O has 16% (and gains 0.47 e)", "closest_of_those_metals": "Ga–In at 2.58 Å, against 3.36 in the perfect film"}, "from_the_chosen_site_Å": 0.74, "film's_change": {"furthest_move": "O by 2.00 Å", "move_over_0.5_Å": "12 O, 3 In and 4 Ga", "bonds_broken": "3 In–O and 4 Ga–O", "bonds_made": "4 In–O and 5 Ga–O"}, "atoms_within_3.5_Å_xyz": "H 0.00 0.00 0.00; Ga 0.65 -0.25 1.53; Ga 0.24 0.57 -1.61; O -1.23 -0.23 2.12; O -0.68 -0.94 -2.22; O 2.11 0.89 -1.07; O 1.96 -1.61 0.54; O -0.90 2.34 0.66; Ga -2.09 -1.47 0.57; O 1.63 1.33 1.83; O -0.56 -2.57 0.94; O -2.87 0.11 0.00; O -1.26 1.56 -2.18; Ga -2.42 1.34 1.44; Ga 0.98 -3.15 -0.06", "H's_wavenumbers_cm⁻¹": [1724, 977, 727], "trapped_electrons'_Kohn–Sham_level_eV": {"r²SCAN": -0.74, "HSE06": -1.4, "DD-PBE0": -2.33, "HISS": -2.0, "HSE06, relaxed": -1.45}, "formation_energy_eV": {"r²SCAN": 4.58, "HSE06": 4.34, "DD-PBE0": 4.01, "HISS": 4.56, "HSE06, relaxed": 4.29}, "of_which_the_images'_correction_in_r²SCAN_eV": 0.09, "to_add_for_a_free_energy_eV": {"note": "Those two gases can't be in equilibrium together. In H₂, water sets a far lower potential for O, which wasn't calculated."}}], "level_(+1/−1)_from_the_conduction_edge_eV": {"r²SCAN": 0.57, "HSE06": 0.42, "DD-PBE0": 0.01, "HISS": 0.2, "HSE06, relaxed": 0.38}, "stable_charge_at_the_conduction_edge,_before_any_hop": {"r²SCAN": "+1", "HSE06": "+1", "DD-PBE0": "+1", "HISS": "+1", "HSE06, relaxed": "+1"}, "those_methods_agree_on_it": true, "formation_energy_of_this_site's_vacancy_with_no_H,_before_any_settling_elsewhere,_by_charge_eV": {"+2": {"r²SCAN": 3.44, "HSE06": 3.76, "DD-PBE0": 4.72, "HISS": 4.99, "HSE06, relaxed": 3.83}, "0": {"r²SCAN": 3.81, "HSE06": 3.61, "DD-PBE0": 3.69, "HISS": 4.08, "HSE06, relaxed": 3.61}}, "energy_of_filling_it_from_H₂,_for_each_H,_with_electrons_at_the_conduction_edge_eV": {"from charge 0 to +1": {"r²SCAN": -0.37, "HSE06": -0.1, "DD-PBE0": 0.29, "HISS": 0.08, "HSE06, relaxed": -0.07}, "from charge +2 to +1": {"r²SCAN": 0.01, "HSE06": -0.26, "DD-PBE0": -0.73, "HISS": -0.83, "HSE06, relaxed": -0.29}}, "repeats": [{"method": "Exact exchange with RPA correlation in our DFT code, on r²SCAN's orbitals, with a screening cutoff of 200 eV and at the same k-point and structures. The program warns of so coarse a mesh, but in one InGaZnO₄ cell a 2×2×2 one moved a level and two barriers by under 0.01 eV (about 1% of a barrier). The gap and the edge are G₀W₀'s, on r²SCAN, with a 2×2×2 mesh and a screening cutoff of 100 eV, and the images' correction is r²SCAN's.", "cell's_gap_eV": 3.41, "level_(+1/−1)_from_the_conduction_edge_eV": 0.01}], "notes": ["At charge 0, in r²SCAN, the highest filled level lies over the conduction edge or within 0.6 eV of it, so in a larger cell the band may take its electrons."], "note_on_the_runs": "A run of rough relaxations has up to four, with the time of all and the steps of the longest.", "run_times": ["rough r²SCAN relaxations of a search, in our DFT code, 12 runs (180 atoms): 55 to 349 s each on 8 vCPUs (AMD EPYC, Intel Xeon).", "relaxations with a learned potential, and not DFT, 2 runs (180 atoms): 7 to 9 s each on one shared H100.", "rough r²SCAN relaxations of a search, in our DFT code, 33 runs (180 atoms): 134 to 2,284 s each on 4 vCPUs (AMD EPYC, Intel Xeon).", "r²SCAN relaxation and single point, in our DFT code, 4 runs (180 atoms): 154 to 585 s each on 8 vCPUs (AMD EPYC, Intel Xeon).", "single points in HSE06, DD-PBE0, HISS, with the search for lower states, in our DFT code (180 atoms): 714 s on 16 vCPUs (AMD EPYC).", "HSE06 relaxation and single point, in our DFT code (180 atoms): 615 s on 16 vCPUs (Intel Xeon).", "r²SCAN force constants by finite differences, in our DFT code, 3 runs (180 atoms): 185 to 562 s each on 8 vCPUs (AMD EPYC, Intel Xeon).", "single points in HSE06, DD-PBE0, HISS, with the search for lower states, in our DFT code, 2 runs (180 atoms): 45 to 152 s each on one H100.", "HSE06 relaxation and single point, in our DFT code, 2 runs (180 atoms): 28 to 81 s each on one H100.", "the molecule O₂ in each method, in our DFT code (2 atoms): 44 s on one H200.", "the molecule H₂ in each method, in our DFT code (2 atoms): 43 s on one H200.", "single point with r²SCAN, then GW, in our DFT code (180 atoms): 54 s on one H100.", "single point with r²SCAN, then the RPA, in our DFT code, 2 runs (180 atoms): 96 to 97 s each on one H100.", "single points in HSE06, DD-PBE0, HISS, with the search for lower states, in our DFT code (180 atoms): 37 s on one H200.", "HSE06 relaxation and single point, in our DFT code (180 atoms): 19 s on one H200.", "single points in r²SCAN, HSE06, DD-PBE0, HISS, with the search for lower states, in our DFT code (180 atoms): 122 s on one H200.", "single points in HSE06, with the search for lower states, in our DFT code (180 atoms): 35 s on one H200."]}